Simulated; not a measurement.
{"formula": "Lu3BiSn4O14", "space_group": "R-3m", "property": "refractive index and optical absorption", "method": {"name": "r²SCAN by independent particles, moved to HSE06's gap, without excitons, local fields, phonons or spin–orbit coupling", "program": "dft", "known_error": "In our tests on 54 crystals with direct gaps over 1.2 eV, it missed the refractive index measured below the gap by 3% on average, while Abbe numbers were about a quarter too high, and absorption near the edge was often only half the measured."}, "notes": ["If p, d or f levels of Bi form a band edge, spin–orbit coupling mixes them, which can brighten a weak or forbidden transition, though not one that parity forbids, and can shrink the spread between polarisations.", "r²SCAN puts lutetium's filled 4f level too high, so it may form the valence top here or mix into it, where a real crystal's doesn't."], "caution": "Some of these results are doubtful; see the notes after them.", "structure": {"cell": {"a": 7.355, "c": 17.91}, "sites": [["Lu", "9d", 0.5, 0, 0.5], ["Bi", "3a", 0, 0, 0], ["Sn", "3b", 0, 0, 0.5], ["Sn", "9e", 0.5, 0, 0], ["O", "6c", 0, 0, 0.1311], ["O", "18h", 0.1393, 0.8607, 0.6983], ["O", "18h", 0.1417, 0.8583, 0.4461]], "relaxed_in": "r²SCAN", "starting_structure": "a guess, made by putting other elements into another crystal's structure, and relaxing or resizing it with learned potentials"}, "values": {"refractive_index_at_long_wavelengths": 2.03, "electronic_permittivity": 4.13, "refractive_index_at_589_nm": 2.07, "birefringence_at_long_wavelengths": 0.001, "birefringence_at_589_nm": 0.002, "abbe_number": 36, "onset_of_direct_absorption_at_1_per_μm_eV": 5.27, "onset_above_band_gap_eV": 0.86, "onset_of_direct_absorption_at_10_per_μm_eV": 5.4, "direct_absorption_at_589_nm_per_μm": 0, "efficiency_of_an_ideal_solar_cell_0.5_μm_thick_by_direct_absorption_percent": 0.0}, "ground_state": {"method": "r²SCAN", "program": "dft", "energy_above_hull_meV_per_atom": 7, "magnetic_order": "none"}, "notes_on_the_results": {"notes": ["Every transition is moved up by 0.95 eV, which makes the least direct gap 4.72 eV, as in HSE06. The band gap in HSE06 is 4.41 eV, and without phonons nothing is absorbed between the two.", "The transition across r²SCAN's least direct gap, at Γ, is forbidden or nearly so: its Kane energy 2|p|²/m is under 0.01 eV. The first transition at that point whose mean Kane energy is 1 eV or more lies 0.55 eV higher.", "Direct absorption that is under 1 per μm, but can still matter in a thick piece, begins at the least direct gap of 4.72 eV.", "Some polarisation reaches 1 per μm at 5.26 eV, and at 5.36 eV all of them do, a spread of 0.11 eV. By axis, it is first reached at 5.26 eV across c and 5.36 eV along c.", "Up to 12 eV, the mean ε₂, smoothed by 0.1 eV, has peaks of 2.6 at 5.6 eV, 4.7 at 7.0 eV and 5.9 at 8.0 eV.", "Spin–orbit coupling, which is left out, narrows the least direct gap by 0.09 eV, and may move the onsets by as much.", "The onsets share the error of HSE06's gap. In our tests on crystals other than halides to which it gave 4 to 6 eV, HSE06 missed 14 measured band gaps by 0.4 eV on average, nearly always too narrow, and 28 edges of absorption by as much, either way.", "The remaining notes are on the crystal's structure and ground state.", "Without spin–orbit coupling, a wide gap in r²SCAN of an oxide of Bi is typically within about 10% of the measured edge of absorption."]}, "run_times": {"this_property": ["HSE06 single point with band energies (22 atoms, 3×3×3 k-mesh, bands at 4 k-points): 37 s on 16 vCPUs (Intel Xeon).", "r²SCAN single point with independent-particle optics (22 atoms, 4×4×4 k-mesh, 193 bands, k·p interpolation between the k-points): 1.8 min on 4 vCPUs (Intel Xeon).", "r²SCAN single point with independent-particle optics (22 atoms, 4×4×4 k-mesh, 1 k-point for the optics, 52 empty bands): 24 s on 4 vCPUs (Intel Xeon).", "Together these used 19 vCPU-minutes."]}}